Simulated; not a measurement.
{"formula": "NaMgMoF6", "space_group": "P-31c", "property": "refractive index and optical absorption", "method": {"name": "r²SCAN+U by independent particles, moved to HSE06's gap, without excitons, local fields, phonons or spin–orbit coupling", "program": "dft", "known_error": "We have no test on magnets, and in our tests on 54 other crystals with direct gaps over 1.2 eV, it missed the refractive index measured below the gap by 3% on average."}, "notes": ["In a magnet one shift for all transitions is crude, and those within an ion's own shell, which colour many such crystals, are missing.", "The onsets share the error of HSE06's gap. In our one test on a magnet of a 4d or 5d metal HSE06's gap was about 2 eV wider than the measured one, and in 44 magnetic insulators of 3d metals it missed by 0.7 eV on average.", "The remaining notes are on the crystal's structure and ground state.", "The gap in r²SCAN+U may be too narrow, but a U on Mo or W can also open a gap in a crystal that is really a metal.", "r²SCAN+U can choose the wrong magnetic order, or give one to a crystal that really has none."], "caution": "Some of these results are doubtful; see the notes after them.", "values": {"refractive_index_at_long_wavelengths": 1.48, "electronic_permittivity": 2.2, "refractive_index_at_589_nm": 1.49, "refractive_index_at_589_nm_by_polarisation": {"across c": 1.51, "along c": 1.47}, "birefringence_at_long_wavelengths": 0.033, "birefringence_at_589_nm": 0.035, "abbe_number": 67, "onset_of_direct_absorption_at_1_per_μm_eV": 8.09, "onset_above_band_gap_eV": 3.51, "onset_of_direct_absorption_at_10_per_μm_eV": 8.23, "direct_absorption_at_589_nm_per_μm": 0, "efficiency_of_an_ideal_solar_cell_0.5_μm_thick_by_direct_absorption_percent": 0.0}, "structure": {"cell": {"a": 5.398, "c": 9.376}, "sites": [["Na", "2b", 0, 0, 0], ["Mg", "2c", "1/3", "2/3", 0.25], ["Mo", "2d", "2/3", "1/3", 0.25], ["F", "12i", 0.0108, 0.3598, 0.139]], "relaxed_in": "r²SCAN+U (U = 2.7 eV on Mo)", "starting_structure": "a calculated one from the Alexandria database"}, "ground_state": {"method": "r²SCAN+U", "program": "dft", "energy_above_hull_meV_per_atom": 21, "magnetic_order": "ferromagnetic", "kind_of_order_is_decided_in_this_method": false}, "notes_on_the_results": {"notes": ["Every transition is moved up by 0.10 eV, which makes the least direct gap 5.08 eV, as in HSE06. The band gap in HSE06 is 4.58 eV, and without a phonon or the flip of a spin nothing is absorbed between the two.", "The transition across r²SCAN+U's least direct gap, at Γ, is weak: its Kane energy 2|p|²/m is 0.03 eV, as a mean over polarisations (0.05 across c and 0.00 along c). That is summed over the 4 transitions within about 0.03 eV of the lowest. The first transition at that point whose mean Kane energy is 1 eV or more lies 3.02 eV higher.", "Direct absorption that is under 1 per μm, but can still matter in a thick piece, begins at the least direct gap of 5.08 eV.", "Some polarisation reaches 1 per μm at 5.53 eV, but from 5.56 to 8.00 eV none does, and only at 8.12 eV do they all. By axis, it is first reached at 8.12 eV across c and 5.53 eV along c. In between, the strongest absorption falls back to 0.08 per μm, at 5.81 eV.", "Up to 12 eV, the mean ε₂, smoothed by 0.1 eV, has peaks of 3.0 at 9.0 eV and 3.1 at 10.2 eV.", "A weaker band lies below the main absorption, and the onset at 1 per μm may be either's.", "The remaining notes are on the crystal's structure and ground state.", "The magnetic order is undecided, since the lowest states are too close to rank with confidence."]}, "run_times": {"this_property": ["HSE06 single point with band energies (18 atoms, 32 k-points, bands at 3 k-points, spin-polarised): 42 s on 16 vCPUs (Intel Xeon).", "PBEsol+U single point (18 atoms, 12 k-points, spin-polarised): 8 s on 4 vCPUs (Intel Xeon).", "HSE06 single point (18 atoms, 32 k-points, spin-polarised): 23 s on 16 vCPUs (Intel Xeon).", "r²SCAN+U single point with independent-particle optics (18 atoms, 196 k-points, 141 bands, k·p interpolation between the k-points, spin-polarised): 48 s on 16 vCPUs (Intel Xeon).", "r²SCAN+U single point with independent-particle optics (18 atoms, 196 k-points, 1 k-point for the optics, 44 empty bands, spin-polarised): 25 s on 16 vCPUs (Intel Xeon).", "Together these used 37 vCPU-minutes."]}}